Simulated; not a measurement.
{"formula": "Tl2O", "space_group": "R-3m", "property": "an error bar on a formation energy", "method": {"name": "BEEF-vdW's ensemble, starting from the crystal as relaxed in r²SCAN+rVV10", "program": "VASP 6.6.1", "settings": {"compare": "elements"}, "run_in": "BEEF-vdW", "as_run": ["Energies in BEEF-vdW, by VASP. Each spread is one standard deviation over its ensemble of functionals, with the structures and densities held.", "The crystal was relaxed again in BEEF-vdW, and its volume grew by 16.8%."], "by_quantity": ["formation energy: BEEF-vdW, with its ensemble's spread"], "in_general": "The crystal, its elements and competing phases are relaxed in BEEF-vdW, which has an ensemble of variants (Wellendorff et al., 2012). All variants are GGAs with the same dispersion, so their spread misses shared errors. Of our 124 nonmagnetic compounds, 65% had a measured enthalpy within one spread. BEEF-vdW's formation enthalpies averaged 0.18 eV per atom too shallow for insulators, 0.12 for carbides, nitrides and borides, and about right for intermetallics. VASP gives the energies, their parts, forces and stresses, and ASE makes the ensemble's members from the parts. Our own scripts step the structures to their minima, take differences between phases, and work out the members' spread and shares."}, "notes": ["Energies in BEEF-vdW, by VASP. Each spread is one standard deviation over its ensemble of functionals, with the structures and densities held.", "It wasn't set against any competing phase."], "caution": "Some of these results are doubtful; see the notes after them.", "values": {"formation_energy_in_BEEF-vdW_in_eV_per_atom": "-0.618 (relaxed again to a volume 17% larger than its ground state's)", "spread_of_the_formation_energy_over_BEEF-vdW's_ensemble_in_eV_per_atom": "0.129 (relaxed again to a volume 17% larger than its ground state's)"}, "structure": {"cell": {"a": 3.502, "c": 38.315}, "sites": [["Tl", "6c", 0, 0, 0.1225], ["Tl", "6c", 0, 0, 0.2897], ["O", "6c", 0, 0, 0.4165]], "relaxed_in": "r²SCAN+rVV10", "starting_structure": "a measured one from the Crystallography Open Database"}, "notes_on_the_results": {"notes": ["The crystal was relaxed again in BEEF-vdW, and its volume grew by 16.8%.", "Formation energy: −0.618 eV per atom, with a spread of 0.129, from hcp Tl (space group P6_3/mmc) and O₂ molecules.", "In BEEF-vdW the crystal relaxed again to a volume 17% larger than its ground state's. So a difference from a value for the ground state's structure may be partly the structure's."], "on_the_method": {"uncertainty_of_the_calculation": {"formation energy": "0.13 eV per atom"}}}, "run_times": {"this_calculation": ["VASP, BEEF-vdW single point (6 atoms, 49 k-points, light settings): 18 s on 16 vCPUs (AMD EPYC).", "The learned potential PET-OMat, finite-difference Hessian to precondition DFT's relaxation, 2 runs (6 atoms): 12 to 13 s each on 4 vCPUs (AMD EPYC).", "VASP, BEEF-vdW relaxation, 2 runs (6 atoms): 1.8 min (128 k-points, 3 steps) and 3.4 min (100 k-points, 7 steps) on 16 vCPUs (AMD EPYC).", "VASP, BEEF-vdW single point with its error ensemble, 3 runs: from 32 s (2 atoms, 2,250 k-points) to 4.4 min (2 atoms, 1 k-point, spin-polarised) on 16 vCPUs (AMD EPYC), summing to 6.2 min.", "Together these used 3.2 vCPU-hours."]}}